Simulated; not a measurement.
{"formula": "SrSnS3", "space_group": "R-3", "property": "band gap", "method": {"name": "HSE06, without phonons or spin–orbit coupling, but for the values that name the coupling", "program": "dft", "known_error": "In our tests on 150 semiconductors to which it gave 1 to 4 eV, HSE06 missed the measured gap by 0.3 eV on average, and was up to about 1 eV too narrow in ionic ones."}, "notes": ["HSE06's band edges were sought on its k-mesh, at points where the ground state's bands lie at or near their edges, and where its own levels pointed to a narrower gap. So a place that symmetry doesn't fix is usually taken from those bands, and is only rough.", "The change that spin–orbit coupling makes to the gap is from HSE06 made self-consistent with it.", "Coordinates of k are in the reciprocal axes of the conventional cell."], "caution": "The crystal's structure or ground state is in some doubt; see the notes after the results.", "structure": {"cell": {"a": 6.787, "c": 19.294}, "sites": [["Sr", "6c", 0, 0, 0.1381], ["Sn", "6c", 0, 0, 0.3393], ["S", "18f", 0.0118, 0.3946, 0.9233]], "relaxed_in": "r²SCAN+rVV10", "starting_structure": "a calculated one from the Alexandria database"}, "values": {"band_gap_eV": 2.58, "gap_type": "indirect", "valence_top_at": "near k = (0.21, −0.15, 1.2)", "conduction_bottom_at": "Γ", "least_direct_gap_eV": 2.79, "least_direct_gap_at": "zone-boundary point k = (0, 0, 1.5)", "band_gap_with_spin_orbit_eV": 2.58, "least_direct_gap_with_spin_orbit_eV": 2.76}, "ground_state": {"method": "r²SCAN+rVV10", "program": "dft", "energy_above_hull_meV_per_atom": 99, "band_gap_eV": 2.1, "band_gap_with_spin_orbit_eV": 2.1, "magnetic_order": "none"}, "notes_on_the_results": {"notes": ["The remaining notes are on the crystal's structure and ground state.", "The crystal lies 99 meV per atom above another structure of this formula, one from the Materials Project in space group Pnma."]}, "run_times": {"this_property": ["HSE06 single point with band energies, 2 runs (10 atoms): 12 s (16 k-points, bands at 2 k-points) and 19 s (50 k-points, bands at 5 k-points) on 16 vCPUs (Intel Xeon).", "HSE06+SOC single point with band energies (10 atoms, 16 k-points, bands at 2 k-points): 2.0 min on 16 vCPUs (Intel Xeon).", "Together these used 40 vCPU-minutes."]}}